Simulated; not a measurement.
{"formula": "Ba6Pd2O", "space_group": "C2/c", "property": "magnetic moments under pressure", "method": {"name": "r²SCAN, from cells of slightly less and more volume with the shape and atoms relaxed, at 0 K", "program": "dft", "known_error": "In our tests of r²SCAN on three strongly magnetic metals, the net moment's fall with pressure was within 12% of the measured one in two of them, but three times too small in YFe₂, and in 29 crystals whose d ln m/d ln V was 1 or more, another meta-GGA found no magnetic order in half, and typically differed by a factor of two in the rest."}, "notes": ["The remaining notes are on the crystal's structure and ground state.", "r²SCAN can give a metal moments that are too large, or that the real one lacks, and can choose the wrong order."], "caution": "Some of these results are doubtful; see the notes after them.", "values": {"log_moment_slope_with_log_volume": -0.67, "hydrostatic_bulk_modulus_GPa": 15.3}, "structure": {"cell": {"a": 14.182, "b": 19.352, "c": 6.574, "beta": 116.15}, "sites": [["Ba", "8f", 0.1099, 0.2474, 0.0833], ["Ba", "8f", 0.1187, 0.096, 0.6543], ["Ba", "8f", 0.1206, 0.4243, 0.5985], ["Pd", "8f", 0.1296, 0.4104, 0.1011], ["O", "4e", 0, 0.8269, 0.25]], "relaxed_in": "r²SCAN", "starting_structure": "a calculated one from the Alexandria database"}, "ground_state": {"method": "r²SCAN", "program": "dft", "energy_above_hull_meV_per_atom": 49, "magnetic_order": "ferromagnetic", "kind_of_order_is_decided_in_this_method": false}, "notes_on_the_results": {"notes": ["With 2% less and more volume (steps of 0.02 in ln V), and the shape and atoms relaxed, in the same magnetic order, the pressure changes by +0.32 and −0.30 GPa, which is a bulk modulus of 15.3 GPa. Each 1% of volume changes a by 0.30%, b by 0.35% and c by 0.34%, and the angles too.", "The integral of the spin density's size, which is 0.19 μB per atom, changes by +1.66% when squeezed and by −1.02% when stretched, so d ln m/d ln V is −0.67. The net moment changes by +0.070 and −0.050 μB per formula unit.", "Its elastic constants didn't settle whether the structure is mechanically stable, and these results are for it with its symmetry kept.", "The remaining notes are on the crystal's structure and ground state.", "The magnetic order is undecided, since a rougher run with opposed spins, which are slight within the atomic spheres, ended near or below parallel spins and wasn't followed up."]}, "run_times": {"this_property": ["r²SCAN relaxation in a fixed cell, 7 runs (18 atoms, 128 k-points, spin-polarised): from 4.5 min (2 steps) to 11 min (4 steps) on 16 vCPUs (Intel Xeon), summing to 53 min."]}}